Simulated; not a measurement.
{"formula": "Ag3VS4", "space_group": "Pmn2_1", "property": "large polarons", "method": {"name": "r²SCAN, by Fröhlich's model and Feynman's solution of it, from the band masses, the Born charges and the vibrations at Γ", "program": "dft", "known_error": "In our tests on six simple semiconductors and halides, the electrons' coupling lay within 20% of the value that follows from measurements in five (listed by Devreese, arXiv:cond-mat/0004497) and was half of it in CuCl (whose measured phonon we took from memory), and holes, edges of d or f bands and compounds of Pb, Bi or Po weren't tested."}, "notes": ["Masses are in electron masses, at the polar phonons' energy from each band edge, and α is the Fröhlich coupling. The model leaves out short-range forces, which can trap a carrier whatever its α.", "Here k is in the reciprocal vectors of the cell that is given.", "The remaining notes are on the crystal's structure and ground state.", "r²SCAN puts Cu's and Ag's filled d levels too high, so such a compound's gap is typically 0.6 to 1.1 eV too narrow, and can close."], "caution": "Some of these results are doubtful; see the notes after them.", "values": {"electron_frohlich_coupling": null, "electron_polaron_binding_meV": null, "electron_polaron_mass_m_e": null, "hole_frohlich_coupling": 0.545, "hole_polaron_binding_meV": 15, "hole_polaron_mass_m_e": 0.84, "mean_longitudinal_polar_phonon_meV": 27}, "structure": {"cell": {"a": 7.736, "b": 6.824, "c": 6.692}, "sites": [["Ag", "2a", 0, 0.1507, 0], ["Ag", "4b", 0.2487, 0.3221, 0.4933], ["V", "2a", 0, 0.8218, 0.5137], ["S", "2a", 0, 0.1193, 0.626], ["S", "2a", 0, 0.8242, 0.1921], ["S", "4b", 0.2309, 0.6716, 0.6204]], "relaxed_in": "r²SCAN", "starting_structure": "a calculated one from the Alexandria database"}, "ground_state": {"method": "r²SCAN", "program": "dft", "energy_above_hull_meV_per_atom": 0, "magnetic_order": "none"}, "notes_on_the_results": {"notes": ["ε∞ is 10.04 and ε₀ is 13.5, and 1/ε∞ − 1/ε₀, as a mean over directions, is 0.0257. The longitudinal polar modes that screen most lie between 9 and 60 meV. One mean stands for them only roughly.", "Electrons, at the zone-boundary point k = (0.5, 0.5, 0.5): the conductivity mass is 1.6, and α uses ⟨√m⟩² = 1.6, over 2 bands. Summed over the polar modes, α is 0.78, and with a mean phonon of 27 meV the length √(ħ/2mω) is 9.3 Å. The polaron is bound by 21.6 meV, and its mass is 1.8. None of these numbers for the electrons counts as a value, since in r²SCAN another valley at a point near k = (0.3, 0, 0.47), or a flat stretch of the band, lies within 0.05 eV of their edge, and the model leaves that out.", "Holes, at the zone-boundary point k = (0, 0.5, 0): the conductivity mass is 0.76, and α uses ⟨√m⟩² = 0.79. Summed over the polar modes, α is 0.55, and with a mean phonon of 27 meV the length √(ħ/2mω) is 13.3 Å. The polaron is bound by 15.1 meV, and its mass is 0.84. Another valley at Γ, 0.06 eV further from the gap, is left out.", "With so narrow a calculated gap, ε∞ and a light band's mass can be far off, and the polarons' values with them."]}, "run_times": {"this_property": ["r²SCAN DFPT Γ-point phonons, permittivity and Born charges with their ground state (16 atoms, 72 k-points, further k-points of its own for the field's response): 3.0 min on 16 vCPUs (Intel Xeon).", "r²SCAN single point with band energies, 2 runs (16 atoms, 72 k-points, bands at 56 k-points): 18 to 36 s each on 16 vCPUs (Intel Xeon).", "r²SCAN single point with band energies, 5 runs (16 atoms, 72 k-points): from 25 s (bands at 4 k-points) to 48 s (bands at 13 k-points) on 4 vCPUs (Intel Xeon), summing to 2.8 min.", "Together these used 73 vCPU-minutes."]}}